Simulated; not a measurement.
{"film": "Rh", "face": "Rh(211)", "precursor": "Rh(CH2CHCH2)(CO)2", "co_reactants": ["O2"], "about": "A calculated cycle of thermal atomic layer deposition (ALD), in growth on one face of the film itself, so it says nothing of nucleation on another material. Its values are calculated, and use a measurement only where they say so. The precursor and the process may never have been tried, and volatility wasn't calculated. * marks an adsorbed species, (g) a gas and (s) a solid. Formulas show which atoms are joined, and no multiple bonds.", "caveat": "In rev-vdW-DF2's tests of this slab with Cl, CO and an adatom, a finer k-mesh than the energies' moved an energy of adsorption by up to 0.02 eV (1.3%), a wider cell (where the site was the same) by 0.006 eV (0.4%), and more held layers by 0.03 eV (1.7%), where the percentages are of those energies' mean size. The clean slab has no moment in rev-vdW-DF2, but r²SCAN+rVV10 has a magnetic state that is 2 meV an atom lower, which isn't used.", "series": ["Thermal ALD on Rh(211) with O2, in which the metal's precursor changes", "Thermal ALD on Rh(211) from Rh(CH2CHCH2)(CO)2, in which the co-reactant changes", "Thermal ALD from Rh(CH2CHCH2)(CO)2 and O2, in which the film or its face changes"], "conditions": "Rh(CH2CHCH2)(CO)2 at 10 Pa for 2 s, then O2 at 100 Pa for 10 s, each followed by 5 s in vacuum.", "method": {"slab": "The slab was cut from the crystal at rev-vdW-DF2's lattice (a = 3.811 Å), and is 8.4 Å thick, with its lowest 50% of atoms held. It has (111) terraces three atoms wide, between (100) steps.", "dft": "Plane-wave PAW DFT in our DFT code. Each adsorbed fragment and each step was calculated alone on a slab about 11 to 14 Å wide. Learned potentials proposed poses and paths, and rev-vdW-DF2 gave the structures and the adsorbates' harmonic vibrations. r²SCAN+rVV10, optB88-vdW and RPBE are single points on those. optB88-vdW is close kin to rev-vdW-DF2, so their agreement shows little. RPBE has no dispersion, and can leave a molecule unbound on those structures, which acts as a false barrier to its landing, so its kinetics means little for bulky precursors.", "network": "The steps were listed by rule: the loss of each ligand, the scissions of small fragments, chosen transfers of H and of ligands, and the ways to volatile products. A step outside that list may be faster. A metal complex or silane that any of our cycles doses is taken only in the pose in which it lands, even where a step makes it on the face. Some have a form that is lower by 0.2 to about 2 eV, so such a step can be far too slow. A larger ligand breaks down only by the one or two routes that a rough search with the learned potential PET-MAD found easiest, and takes H in one order. That choice matters: for one Ru precursor, adding other cycles' carbon fragments cut the growth 7 to 600 times, and the precursor's own deposition thousands of times.", "rates": "Harmonic transition-state theory, on the adsorbates' own modes less a saddle's lowest, with those under 50 cm⁻¹ raised to that, and ideal gases with their full entropy. There's no tunnelling, and equivalent paths count once. Diffusion and a molecule's landing in its adsorbed state are assumed to have no barrier. An atom joins or leaves a solid, with no barrier, as a bare adatom. On a flat face a lone one usually lies well above the solid, so the last ligand may leave more easily at a real step or island. A metal atom can also do so with one of the face's O, as at a kink, and in a further run with one halogen. Either can give etching, which may or may not be real. Where DFT's layers of a compound film's own elements, or of Al or Zn, gather into islands, atoms also pass straight between those and the solids, which can speed etching as well as growth, though a step's values are a lone adatom's. Other atoms first have to leave theirs.", "simulation": "Our own mean-field rate equations, with 15 sites a nm² and nothing fitted to measurements, ran from the clean face for up to 100 cycles. Residues can go on building up for thousands, so even a growth that isn't marked as still changing may later fall, or stop. By-products never return, one with a metal, Si or B but no C or H leaves no faster than its vapour pressure in that functional allows (where it isn't also a reactant, and the calculated solids and 100 Pa of O2 can make it up; RPBE's is often many powers of ten above the others', and can give false etching), and the face keeps its structure. In a cycle, residues stay on top and block the face, and a solid that their chemical potentials favour is only noted. The precursor was also run by itself, on the steps that all its cycles on this face share, and once more with its metal's carbides, nitrides, oxides and phosphides free to grow and one atomic layer of the film within reach. Any carbon of its own can also become graphite, with no barrier, in a third such run, and in no other. In those three its own O, and its N except on a nitride, are crowded as its other fragments are. No other solid has a surface of its own, so the model can miss the growth of an oxide that ends a real window. The cycles ended sooner only where they repeated exactly, or were very slow to integrate. Any others are marked as still changing if their deposit varied by over 5% plus 0.005 atoms a nm² in the last 30, unless they swing. A swing's mean can depend on the time steps. Bare foreign adatoms that are under 1e-20 a site name no solid, unless the face also holds islands of them, or bare carbon chains.", "crowding": "A fragment's binding weakens as in DFT's layers of it, or of one with the same two or more atoms other than H, and steeply beyond the densest, which a small cell can make too sharp for a large ligand. Any other, and NH3, is raised by the layer's spreading pressure times its van der Waals footprint, and if it's volatile by at most its binding. Any attraction in DFT's layers is left out, unless single atoms gather into islands. A gas with a calculated vapour pressure counts as volatile above 1e-4 Pa, a sharp switch that can itself start or stop the growth. Only this cycle's own layers lend their curves, so another cycle on this face may crowd the same fragment differently. A molecule that may lie on top of the layer takes almost no room, so one that evaporates slowly can pile up past a layer. A metal complex's saddle is raised as its reactants are, and any other by the mean of its two sides. There are no hydrogen bonds between unlike species, so NH3 and H2O are hindered too much. In 5678 of our rev-vdW-DF2 calculations of a fragment or a saddle in a layer of another, made after this rule was chosen, the mean rise was 0.52 eV, and 0.80 eV by this rule, whose mean error was 0.50 eV (77% of the rises' mean size). 40% of those layers were of O, CO, Cl or F, and 75% on pure metals. A full layer can jam, since a step's products need their whole size in it, which can give a false lack of growth. Growth can be very sensitive to those sizes: making one residue 7% smaller cut one cycle's a hundredfold, and giving fragments that differ only in H their own sizes, in place of one, moved some onsets by over 200 K, in several functionals alike. The model also assumes that H crowds only H, that bare metal atoms crowd only each other, that a co-reactant's own O, N, halogen, Si, B, Al or Zn species crowd only each other (but for O beside a halide or oxide precursor), and that all the rest crowd each other. In DFT's layers those groups do crowd each other. The assumption stands in for a real layer's defects and for reactions on top of it, so the groups' amounts can add up to more than a real face holds. One further run has a single group. Where a layer was calculated in two cells, and its lone fragment binds more strongly in the wider one than in the narrower, that gain is left out, as is any smaller repulsion."}, "checks_against_measurements": ["This model missed our pass mark against published processes (70% of each outcome right, and temperatures within 50 K, better than guessing their median and 75% in order). So did an earlier version, whose cases guided its changes. It ran at its own doses, on flat faces, and is fitted to no case, but wasn't built blind to any. Growth counted, self-limited or not, at any temperature that the paper tried, unless one foreign solid stayed favoured. The figures are rev-vdW-DF2's. Its new cases are too few for a pass. Of 6 processes that grew the metal, it grew it in 3, but all of those are just old cases with one more dose. In 6 that grew an oxide or a nitride, it grew no metal, but nothing else either. For 7 precursors, its temperatures of decomposition were a mean 219 K from the published ones (42% of the absolute temperature; +162 K with its sign), or 120 K (23%; +40 K) if their carbon can become graphite, against 85 K for guessing their median. Many of the published ones are only upper bounds, and one is disputed. On the old cases, which are no test of the changes, it grew the metal in 19 of the 24 that did (RPBE in 4, and rev-vdW-DF2 in 2 if every adsorbate crowds every other), and wrongly in 3 of the 11 that didn't. It was off by 78 K (16%; +58 K) in 18 lowest reported temperatures of growth, against 47 K for guessing, and by 267 K (50%; +255 K) in 8 of decomposition, or 126 K (24%; +37 K) with graphite, against 86 K. Temperatures outside 50 to 650 °C count as those ends, and without graphite 9 of the 15 precursors didn't decompose below 650 °C. Most of the processes that grew the metal burn the ligands of Ru, Rh or Ir, and none confirms the model's growth from a chloride, or of a silicide or an aluminide.", "Against the tabulated enthalpies of 26 whole reactions of 12 precursors (halides, carbonyls and RuO₄), for each molecule of precursor, the mean absolute error was 1.57 eV (47% of the mean size) in rev-vdW-DF2, 1.59 (47%) in r²SCAN+rVV10, 1.94 (57%) in optB88-vdW and 1.76 (52%) in RPBE. Every one was too far uphill in every method, so the methods' spread doesn't show this error. VASP repeated three of them in all but RPBE, and was a further 0.05 to 0.36 eV uphill (2% to 13% of the error). In rev-vdW-DF2, 93 differences between them of over 0.3 eV (5.1 on average) were 15% off, and 95% had the right sign. So rev-vdW-DF2 missed our pass mark (0.5 eV and 15%). For 3 that burn two precursors' ligands, the mean absolute error was 5.53 eV (8.9% of the mean size) in rev-vdW-DF2, 4.46 (7.1%) in r²SCAN+rVV10, 5.67 (9.1%) in optB88-vdW and 4.88 (7.8%) in RPBE. So rev-vdW-DF2 missed our pass mark (the same).", "Against 15 barriers of small molecules on Ru, Rh, Ir and NiAl, derived from measurements (three are those of functionals that match molecular beams, one of them RPBE), the mean absolute error was 0.41 eV (46% of the mean size) in rev-vdW-DF2, 0.50 (55%) in r²SCAN+rVV10, 0.35 (39%) in optB88-vdW and 0.16 (18%) in RPBE. On average rev-vdW-DF2 put the 7 from the gas 0.56 eV (77%) too low, the 5 splittings on the surface 0.29 eV (31%) too low and the 3 recombinations 0.28 eV (22%) too high. In rev-vdW-DF2, 29 differences between them of over 0.2 eV (0.87 on average) were 58% off, and 86% had the right sign. So rev-vdW-DF2 missed our pass mark (0.2 eV and 25%, with differences under 50% off and 85% right in sign). RPBE met it. Trends between faces are barely tested. No measured case had a halogen, a precursor or a large ligand, or was on Mo or a silicide.", "Against 9 binding energies of H, O and small molecules on Ru, Rh and Ir, derived from measurements, the mean absolute error was 0.33 eV (29% of the mean size) in rev-vdW-DF2, 0.49 (43%) in r²SCAN+rVV10, 0.33 (29%) in optB88-vdW and 0.29 (25%) in RPBE. In rev-vdW-DF2, all of them were too strong. RPBE's error is mostly that of NH₃ and two alkanes, which it binds too weakly or not at all. In rev-vdW-DF2, 7 differences between them of over 0.2 eV (0.61 on average) were 25% off, and 100% had the right sign. So rev-vdW-DF2 missed our pass mark (0.2 eV and 25%, with differences under 50% off and 85% right in sign). Trends between faces are barely tested. No measured case had a halogen, a precursor or a large ligand, or was on Mo or a compound."], "this_network": {"fragments": 59, "steps": {"with a saddle": 118, "with no saddle on their lowest proposed path": 3}, "layers": 11}, "how_steps_are_given": "Each functional's list is the reaction energy and the barrier (electronic, in eV), and log10 of the rate constant per second at 200, 300 and 400 °C. All are for the bare face, and count from reactants that lie apart, so crowding changes them. A rate is the constant times each reactant's coverage, and a landing's is for one site at its dose's pressure. The bonds and the prefactor are rev-vdW-DF2's, and the prefactor goes with the electronic barrier at 300 °C. The lists of fastest steps rank only scissions, chosen transfers and desorption, and not additions or most other reverse steps, which may be faster.", "cycle": {"simulation": "rev-vdW-DF2's at 350 °C", "outcome": "self-limited growth", "its last cycle's balance for each Rh atom, to two figures, without traces but with side reactions, which an endless supply of gas can make huge": "Rh(CH2CHCH2)(CO)2(g) + 1.6 O2(g) → Rh(s) + 0.51 CH3CHCH2(g) + 1.2 CO2(g) + 2.1 CO(g) + 0.34 H2(g) + 0.6 H2O(g)", "route": "One closed route along that cycle's net flows, for one unit of Rh. Others run beside it, so its net reaction needn't be the balance.", "net": {"reaction": "Rh(CH2CHCH2)(CO)2(g) + 1/4 O2(g) → Rh(s) + 5/6 CH3CHCH2(g) + 5/2 CO(g)", "electronic energy, and free energy at 200, 300 and 400 °C with each gas at 1 bar, in eV": {"rev-vdW-DF2": [0.35, -1.19, -1.48, -1.77], "r²SCAN+rVV10": [0.46, -1.08, -1.37, -1.66], "optB88-vdW": [0.28, -1.26, -1.55, -1.84], "RPBE": [0.43, -1.11, -1.4, -1.69]}, "agreement": "The functionals agree on the sign at 300 °C, where they differ by up to 0.18 eV, or 12% of its mean size.", "by_other_methods": {"about": "Enthalpy at 298 K, partly from measurement. The gases and the solid's free atoms are in each method, in Gaussians, with rev-vdW-DF2's vibrations. The atoms condense by their elements' measured enthalpies of sublimation (CRC Handbook, 2000), and a compound forms from its elements in rev-vdW-DF2. It has no spin–orbit coupling, whose lowering of a heavy atom would put deposition further downhill. No rate or simulation uses it. Against the tabulated enthalpies of 12 reductions of gaseous halides and oxides by H₂, the mean absolute error was 0.46 eV (20% of the mean size) in ωB97M-V, 0.55 (23%) in ωB97M(2) and 0.35 (15%) in CCSD(T). So ωB97M-V missed our pass mark (0.5 eV and 15%). On the 26 reactions by which the slabs' methods were checked, the mean absolute error was 0.72 eV (21% of the mean size) in ωB97M-V, 0.85 (25%) in ωB97M(2) and 0.32 (9.4%) in CCSD(T). On the 3 that burn ligands, the mean absolute error was 1.68 eV (2.7% of the mean size) in ωB97M-V, 1.68 (2.7%) in ωB97M(2) and 0.32 (2.1%) in CCSD(T) (on the 1 that gave a value). No scored case had Rh or Ir.", "enthalpy_at_25_°C_eV": {"CCSD(T)": -0.67, "ωB97M-V": -1.04, "ωB97M(2)": -0.41}}}, "doses": [{"dose": "Rh(CH2CHCH2)(CO)2", "sum": "Rh(CH2CHCH2)(CO)2(g) + 1/6 O* → Rh(s) + 5/6 CH3CHCH2(g) + 13/6 CO(g) + 1/6 C2*", "steps": [{"step": "Rh(CH2CHCH2)(CO)2(g) → Rh(CH2CHCH2)(CO)2*", "rev-vdW-DF2": [-4.3, 0.0, 3.8, 3.7, 3.7], "r²SCAN+rVV10": [-4.9, 0.0, 3.8, 3.7, 3.7], "optB88-vdW": [-4.17, 0.0, 3.8, 3.7, 3.7], "RPBE": [-2.3, 0.0, 3.8, 3.7, 3.7]}, {"step": "Rh(CH2CHCH2)(CO)2* → Rh(CH2CHCH2)(CO)* + CO*", "rev-vdW-DF2": [-0.39, 0.11, 12.1, 12.2, 12.4], "r²SCAN+rVV10": [-0.43, 0.13, 11.8, 12.1, 12.2], "optB88-vdW": [-0.39, 0.06, 12.5, 12.6, 12.7], "RPBE": [-0.48, 0.05, 12.7, 12.8, 12.9], "bonds_at_the_saddle": "Rh–C 2.36 Å", "log10_prefactor": 13.2}, {"step": "Rh(CH2CHCH2)(CO)* → Rh(CH2CHCH2)* + CO*", "rev-vdW-DF2": [-0.05, 0.39, 8.5, 9.2, 9.7], "r²SCAN+rVV10": [-0.01, 0.4, 8.5, 9.2, 9.7], "optB88-vdW": [-0.04, 0.41, 8.3, 9.1, 9.6], "RPBE": [-0.11, 0.48, 7.6, 8.5, 9.1], "bonds_at_the_saddle": "Rh–C 2.44 Å", "log10_prefactor": 12.7}, {"step": "Rh(CH2CHCH2)* → Rh* + CH2CHCH2*", "note": "Its lowest proposed path had no saddle. Any further barrier is the height of a pose on that path over the lowest one.", "rev-vdW-DF2": [-0.13, 0.05, 12.5, 12.7, 12.9], "r²SCAN+rVV10": [-0.11, 0.08, 12.2, 12.5, 12.7], "optB88-vdW": [-0.18, 0.0, 13.0, 13.1, 13.1], "RPBE": [-0.23, 0.0, 13.0, 13.1, 13.1], "log10_prefactor": 13.1}, {"step": "CH2CHCH2* → CH2CHCH* + H*", "times": "1/6", "rev-vdW-DF2": [0.26, 0.68, 6.4, 7.4, 8.2], "r²SCAN+rVV10": [0.17, 0.68, 6.4, 7.4, 8.1], "optB88-vdW": [0.36, 0.76, 5.6, 6.7, 7.6], "RPBE": [0.57, 0.85, 4.6, 5.9, 6.9], "bonds_at_the_saddle": "C–H 1.64 Å", "log10_prefactor": 13.4}, {"step": "CH2CHCH* → CHCHCH* + H*", "times": "1/6", "rev-vdW-DF2": [-0.28, 0.45, 9.7, 10.3, 10.7], "r²SCAN+rVV10": [-0.38, 0.4, 10.2, 10.7, 11.0], "optB88-vdW": [-0.21, 0.57, 8.3, 9.2, 9.7], "RPBE": [-0.09, 0.66, 7.4, 8.4, 9.1], "bonds_at_the_saddle": "C–H 1.45 Å", "log10_prefactor": 14.2}, {"step": "CHCHCH* → CHCHC* + H*", "times": "1/6", "rev-vdW-DF2": [-0.53, 0.21, 12.0, 12.2, 12.4], "r²SCAN+rVV10": [-0.59, 0.19, 12.2, 12.4, 12.5], "optB88-vdW": [-0.47, 0.29, 11.1, 11.5, 11.7], "RPBE": [-0.58, 0.17, 12.5, 12.6, 12.7], "bonds_at_the_saddle": "C–H 1.43 Å", "log10_prefactor": 14.1}, {"step": "CHCHC* → CCHC* + H*", "times": "1/6", "rev-vdW-DF2": [0.36, 0.97, 4.5, 6.1, 7.2], "r²SCAN+rVV10": [0.32, 0.97, 4.5, 6.1, 7.2], "optB88-vdW": [0.46, 1.09, 3.3, 5.1, 6.4], "RPBE": [0.5, 1.13, 2.9, 4.8, 6.1], "bonds_at_the_saddle": "C–H 1.56 Å", "log10_prefactor": 14.7}, {"step": "CCHC* → CHC* + C*", "times": "1/6", "rev-vdW-DF2": [-0.89, 1.06, 2.3, 4.2, 5.6], "r²SCAN+rVV10": [-1.07, 1.0, 3.0, 4.8, 6.0], "optB88-vdW": [-0.8, 1.21, 0.8, 2.9, 4.5], "RPBE": [-0.83, 1.16, 1.3, 3.4, 4.9], "bonds_at_the_saddle": "C–C 1.80 Å", "log10_prefactor": 13.6}, {"step": "CHC* → C2* + H*", "times": "1/6", "rev-vdW-DF2": [0.39, 1.05, 3.4, 5.1, 6.4], "r²SCAN+rVV10": [0.32, 1.05, 3.4, 5.2, 6.4], "optB88-vdW": [0.44, 1.11, 2.7, 4.6, 5.9], "RPBE": [0.48, 1.13, 2.5, 4.5, 5.8], "bonds_at_the_saddle": "C–H 1.56 Å", "log10_prefactor": 14.4}, {"step": "CH2CHCH2* + H* → CH3CHCH2*", "times": "5/6", "rev-vdW-DF2": [0.47, 0.63, 5.9, 7.1, 7.9], "r²SCAN+rVV10": [0.54, 0.69, 5.3, 6.6, 7.5], "optB88-vdW": [0.43, 0.66, 5.6, 6.8, 7.7], "RPBE": [0.37, 0.6, 6.2, 7.4, 8.2], "bonds_at_the_saddle": "C–H 1.38 Å", "log10_prefactor": 12.6}, {"step": "CH3CHCH2* → CH3CHCH2(g)", "times": "5/6", "rev-vdW-DF2": [1.68, 1.68, -0.3, 2.7, 4.8], "r²SCAN+rVV10": [1.95, 1.95, -3.2, 0.3, 2.7], "optB88-vdW": [1.64, 1.64, 0.1, 3.0, 5.0], "RPBE": [0.77, 0.77, 9.4, 10.7, 11.6], "log10_prefactor": 17.4}, {"step": "C* + O* → CO*", "times": "1/6", "rev-vdW-DF2": [-0.45, 1.25, -0.7, 1.6, 3.3], "r²SCAN+rVV10": [-0.34, 1.33, -1.5, 1.0, 2.7], "optB88-vdW": [-0.59, 1.19, 0.0, 2.2, 3.7], "RPBE": [-0.75, 1.32, -1.4, 1.0, 2.8], "bonds_at_the_saddle": "C–O 2.04 Å", "log10_prefactor": 12.7}, {"step": "CO* → CO(g)", "times": "13/6", "rev-vdW-DF2": [2.17, 2.17, -6.7, -2.8, -0.1], "r²SCAN+rVV10": [2.37, 2.37, -8.8, -4.5, -1.6], "optB88-vdW": [2.11, 2.11, -6.1, -2.3, 0.3], "RPBE": [1.76, 1.76, -2.3, 0.9, 3.0], "log10_prefactor": 16.3}, {"step": "Rh* → Rh(s)", "reaction_energy_eV": {"rev-vdW-DF2": -0.4, "r²SCAN+rVV10": -0.39, "optB88-vdW": -0.38, "RPBE": -0.34}}]}, {"dose": "O2", "sum": "1/4 O2(g) + 1/6 C2* → 1/3 CO(g) + 1/6 O*", "steps": [{"step": "O2(g) → O2*", "times": "1/4", "rev-vdW-DF2": [-2.22, 0.0, 5.2, 5.1, 5.1], "r²SCAN+rVV10": [-2.15, 0.0, 5.2, 5.1, 5.1], "optB88-vdW": [-2.24, 0.0, 5.2, 5.1, 5.1], "RPBE": [-1.64, 0.0, 5.2, 5.1, 5.1]}, {"step": "O2* → 2 O*", "times": "1/4", "rev-vdW-DF2": [-2.45, 0.23, 10.8, 11.2, 11.5], "r²SCAN+rVV10": [-2.6, 0.33, 9.7, 10.3, 10.7], "optB88-vdW": [-2.46, 0.2, 11.1, 11.4, 11.7], "RPBE": [-2.34, 0.22, 10.9, 11.3, 11.6], "bonds_at_the_saddle": "O–O 1.72 Å", "log10_prefactor": 13.2}, {"step": "C2* + O* → CCO*", "times": "1/6", "rev-vdW-DF2": [-0.06, 1.77, -6.2, -2.9, -0.6], "r²SCAN+rVV10": [0.02, 1.87, -7.2, -3.8, -1.3], "optB88-vdW": [-0.08, 1.73, -5.8, -2.6, -0.3], "RPBE": [-0.25, 1.9, -7.6, -4.1, -1.6], "bonds_at_the_saddle": "C–O 2.06 Å", "log10_prefactor": 12.7}, {"step": "CCO* → CO* + C*", "times": "1/6", "rev-vdW-DF2": [-0.96, 0.45, 8.7, 9.5, 10.1], "r²SCAN+rVV10": [-1.08, 0.47, 8.5, 9.4, 10.0], "optB88-vdW": [-0.93, 0.45, 8.7, 9.5, 10.1], "RPBE": [-1.0, 0.44, 8.8, 9.6, 10.2], "bonds_at_the_saddle": "C–C 1.90 Å", "log10_prefactor": 13.5}, {"step": "C* + O* → CO*", "times": "1/6", "values": "as above"}, {"step": "CO* → CO(g)", "times": "1/3", "values": "as above"}]}]}, "competing_reactions": {"fastest_steps_of_each_reactant_and_ligand": {"Rh(CH2CHCH2)(CO)2*": [{"step": "Rh(CH2CHCH2)(CO)2* → Rh(CO)2* + CH2CHCH2*", "rev-vdW-DF2": [-0.41, 0.04, 12.7, 12.8, 12.9], "r²SCAN+rVV10": [-0.42, 0.09, 12.2, 12.4, 12.5], "optB88-vdW": [-0.42, 0.0, 13.0, 13.1, 13.1], "RPBE": [-0.59, 0.0, 13.0, 13.1, 13.1], "log10_prefactor": 13.2}, {"step": "Rh(CH2CHCH2)(CO)2* → Rh(CH2CHCH2)(CO)* + CO*", "values": "as above"}, {"step": "Rh(CH2CHCH2)(CO)2* → Rh(CH2CHCH)(CO)2* + H*", "rev-vdW-DF2": [-0.11, 0.38, 9.6, 10.2, 10.6], "r²SCAN+rVV10": [-0.14, 0.4, 9.4, 10.0, 10.4], "optB88-vdW": [-0.1, 0.41, 9.3, 9.9, 10.4], "RPBE": [-0.05, 0.44, 9.0, 9.7, 10.2], "log10_prefactor": 13.5}, {"step": "Rh(CH2CHCH2)(CO)2* → Rh(CH2CHCH2)(CO)2(g)", "rev-vdW-DF2": [4.3, 4.3, -27.2, -19.3, -13.7], "r²SCAN+rVV10": [4.9, 4.9, -33.7, -24.6, -18.3], "optB88-vdW": [4.17, 4.17, -25.9, -18.2, -12.8], "RPBE": [2.3, 2.3, -5.9, -1.7, 1.2], "log10_prefactor": 18.5}], "O2*": [{"step": "O2* → 2 O*", "values": "as above"}, {"step": "O2* → O2(g)", "rev-vdW-DF2": [2.22, 2.22, -6.6, -2.6, 0.2], "r²SCAN+rVV10": [2.15, 2.15, -5.9, -2.0, 0.7], "optB88-vdW": [2.24, 2.24, -6.9, -2.8, 0.0], "RPBE": [1.64, 1.64, -0.4, 2.5, 4.5], "log10_prefactor": 16.9}], "CH2CHCH2*": [{"step": "CH2CHCH2* → CH2CHCH* + H*", "values": "as above"}, {"step": "CH2CHCH2* + O* → CH2CHCH* + OH*", "rev-vdW-DF2": [0.15, 1.61, -3.2, -0.5, 1.4], "r²SCAN+rVV10": [0.03, 1.59, -3.0, -0.3, 1.6], "optB88-vdW": [0.23, 1.72, -4.3, -1.4, 0.6], "RPBE": [0.43, 2.06, -8.0, -4.4, -2.0], "bonds_at_the_saddle": "C–H 1.35 Å, H–O 1.27 Å", "log10_prefactor": 13.7}], "CO*": [{"step": "CO* → C* + O*", "rev-vdW-DF2": [0.45, 1.7, -5.8, -2.8, -0.6], "r²SCAN+rVV10": [0.34, 1.67, -5.5, -2.5, -0.4], "optB88-vdW": [0.59, 1.78, -6.7, -3.5, -1.2], "RPBE": [0.75, 2.07, -9.8, -6.0, -3.4], "bonds_at_the_saddle": "C–O 2.04 Å", "log10_prefactor": 12.2}, {"step": "CO* → CO(g)", "values": "as above"}]}, "the_precursor_alone": {"about": "One dose and purge of the precursor on the clean face at 400 °C, in rev-vdW-DF2's simulation.", "gases_given_off_less_taken_up_per_nm2": {"CO(g)": 16, "H2(g)": 11, "Rh(CH2CHCH2)(CO)2(g)": -8.1, "CH3CHCH2(g)": 2.6, "C2H2(g)": 0.73}, "left_on_each_nm2": {"C2*": 6.6, "C*": 1.5}, "one_of_its_routes": "Rh(CH2CHCH2)(CO)2(g) → Rh(s) + 5/6 CH3CHCH2(g) + 2 CO(g) + 1/4 C2*", "steps": [{"step": "Rh(CH2CHCH2)(CO)2(g) → Rh(CH2CHCH2)(CO)2*", "values": "as above"}, {"step": "Rh(CH2CHCH2)(CO)2* → Rh(CH2CHCH2)(CO)* + CO*", "values": "as above"}, {"step": "Rh(CH2CHCH2)(CO)* → Rh(CH2CHCH2)* + CO*", "values": "as above"}, {"step": "Rh(CH2CHCH2)* → Rh* + CH2CHCH2*", "values": "as above"}, {"step": "CH2CHCH2* → CH2CHCH* + H*", "times": "1/6", "values": "as above"}, {"step": "CH2CHCH* → CHCHCH* + H*", "times": "1/6", "values": "as above"}, {"step": "CHCHCH* → CHCHC* + H*", "times": "1/6", "values": "as above"}, {"step": "CHCHC* → CCHC* + H*", "times": "1/6", "values": "as above"}, {"step": "CCHC* → CHC* + C*", "times": "1/6", "values": "as above"}, {"step": "CHC* → C2* + H*", "times": "1/6", "values": "as above"}, {"step": "CH2CHCH2* + H* → CH3CHCH2*", "times": "5/6", "values": "as above"}, {"step": "CH3CHCH2* → CH3CHCH2(g)", "times": "5/6", "values": "as above"}, {"step": "CO* → CO(g)", "times": "2", "values": "as above"}, {"step": "2 C* → C2*", "times": "1/12", "rev-vdW-DF2": [0.57, 2.02, -8.1, -4.4, -1.8], "r²SCAN+rVV10": [0.72, 2.25, -10.6, -6.4, -3.5], "optB88-vdW": [0.42, 1.91, -7.0, -3.4, -1.0], "RPBE": [0.5, 1.9, -6.9, -3.4, -0.9], "bonds_at_the_saddle": "C–C 1.93 Å", "log10_prefactor": 13.3}, {"step": "Rh* → Rh(s)", "values": "as above"}]}, "by_thermodynamics": {"about": "Each reactant's most favourable overall reaction by itself or with the film, whatever its rate, among the calculated solids and this network's gases, by rev-vdW-DF2's free energy at 300 °C.", "Rh(CH2CHCH2)(CO)2": {"reaction": "Rh(CH2CHCH2)(CO)2(g) → Rh(s) + 11/4 C(s) + CO2(g) + 5/4 CH4(g)", "electronic energy, and free energy at 200, 300 and 400 °C with each gas at 1 bar, in eV": {"rev-vdW-DF2": [-2.98, -3.39, -3.47, -3.55], "r²SCAN+rVV10": [-3.1, -3.51, -3.59, -3.67], "optB88-vdW": [-2.92, -3.33, -3.41, -3.49], "RPBE": [-2.18, -2.58, -2.67, -2.74]}, "agreement": "The functionals agree on the sign at 300 °C, where they differ by up to 0.92 eV, or 28% of its mean size."}, "O2": {"reaction": "Rh(s) + O2(g) → RhO2(s)", "electronic energy, and free energy at 200, 300 and 400 °C with each gas at 1 bar, in eV": {"rev-vdW-DF2": [-2.83, -1.84, -1.65, -1.45], "r²SCAN+rVV10": [-3.03, -2.04, -1.85, -1.66], "optB88-vdW": [-3.05, -2.07, -1.87, -1.68], "RPBE": [-1.83, -0.85, -0.65, -0.46]}, "agreement": "The functionals agree on the sign at 300 °C, where they differ by up to 1.22 eV, or 81% of its mean size."}}, "decomposition_in_the_gas": {"method": "Single points in Gaussian bases in our DFT code, on PBE0-D3(BJ) structures, for the single steps that a search with the learned potential OrbMol-v2 found likeliest. Saddles have transition-state theory's rates, and bonds that break without one a ceiling, from rejoining at every collision. The rates are for 10 Pa of the vapour in 100 Pa of N2, and are forward ones alone, so less is lost where the products rejoin. Surfaces, chains and routes of several steps aren't counted, and can be far faster. Against 5 measured rates of silanes' and aluminium alkyls' eliminations at high pressure, the rates were off by a mean factor of 18.1 in ωB97M-V, 19.8 in PBE0-D3(BJ) and 86.0 in r²SCAN-D4. As free-energy barriers, in ωB97M-V, 8 differences between them of over 0.2 eV (0.68 on average) were 29% off, and 100% had the right sign. So ωB97M-V missed our pass mark (tenfold, with differences under 50% off and 85% right in sign). No transition metal's rate was checked, nor the slowing at low pressure. These rates aren't in the simulation.", "Rh(CH2CHCH2)(CO)2": {"fastest_at_400_°C": "Rh(CH2CHCH2)(CO)2 → Rh(CH2CHCH2)(CO) + CO", "log10 of a ceiling on the calculated channels' forward rate per second at 200, 300 and 400 °C": {"ωB97M-V": [-1.3, 1.8, 3.7], "PBE0-D3(BJ)": [-3.8, 0.0, 2.5], "r²SCAN-D4": [-5.3, -1.3, 1.5], "ωB97M(2)": [-3.3, 0.4, 2.8], "CCSD(T)": [-2.2, 1.2, 3.3]}}, "O2": {"fastest_at_400_°C": "O2 → 2 O", "log10 of a ceiling on the calculated channels' forward rate per second at 200, 300 and 400 °C": {"ωB97M-V": [-48.3, -38.7, -32.0], "PBE0-D3(BJ)": [-49.1, -39.4, -32.5], "r²SCAN-D4": [-51.4, -41.2, -34.1], "ωB97M(2)": [-47.9, -38.4, -31.7], "CCSD(T)": [-45.8, -36.6, -30.2]}}}}, "simulated_growth": {"about": "Simulated every 25 °C. Growth is the metal's atoms a nm² in the last cycle, and counts from 0.15. It's unlimited, as in chemical vapour deposition, if it's over 30 or if a dose of the precursor by itself still deposits over a quarter as much after 200 to 1,900 s of it, on the shared steps, which lack any traps or routes that this cycle's add. That deposit may then still be changing, by tenfold or more. What one reactant deposits otherwise is named at about that share, and etching is a net loss of the metal. Such rates assume an endless supply of gas. Self-limited growth needn't be saturated, since the cycle may clear the residues that stop a reactant by itself. A window is where growth is self-limited, the metal's share of the deposit is within 9 at.% of the film's, the precursor doesn't go on depositing with its residues, and no foreign solid is named. One is named only if it's favoured at the end of every dose (in unlimited growth, of the precursor's), among the elements and the incomplete set of compounds, nearly all binary, that were calculated. The face also has to hold over one atom a nm² of each of its foreign elements, even if only in whole ligands, so a solid may be favoured within a window too. Of several, the one that gains most for each of its atoms is named, though another may be more stable. Where the cycles swing, and no solid passes that test in all of them, one that passes it in over half of them is named. All four functionals put every checked deposition from a halide, a carbonyl or RuO4 too far uphill, by about half of its enthalpy's mean size, so a lack of growth, or etching, may be false even where they agree.", "doubt": "In the model all sites are alike, and each fragment and top has the best place that was found, so on this face every site can act as the step's edge, and the terraces have no paths of their own. As the precursor lands, a ligand already lets go of much of its hold on the metal, so its binding includes that, and its first barriers aren't those of the whole molecule. Whether a search finds such a form is partly chance, and can make similar precursors' binding differ by over 2 eV. The precursor's carbon has no sink in the model's main runs, so any that stays shuts the face, and limits the growth by assumption. A lack of deposition by the precursor alone, or a window's upper end, is therefore no sign that it's stable. In the other limit, if its carbon can also become graphite with no barrier, which may be too easy, the precursor alone first goes on depositing at 200 °C in rev-vdW-DF2. Only bare C atoms and chains become graphite, so any other fragments can jam the face, and delay that by over 100 K. RhO2 leaves as fast as its vapour pressure in the model allows at 350 to 425 °C in RPBE. That rate is an upper bound, and the pressure can be several powers of ten off, so any etching, onset or end of growth there is unsure. Growth counts as self-limited at 325 to 425 °C in RPBE, though it's unlimited at a lower temperature. Only thresholds tell the two apart, so it may still rise in step with the dose. At 200 °C in optB88-vdW the cycles don't settle, but swing, and their mean is given. Such swings need the model's uniform layer, and may not be real. In rev-vdW-DF2 at 50 to 75 and 325 to 650 °C the cycles leave over 1.5 units of adsorbed oxide on each nm². It's crowded by its footprint, a rough rule on which the growth can depend strongly. Near or below the simulated amounts of O*, DFT's layers rebuild the face or react, so their saturation is unsure, and a real face may go on reacting. Whether rev-vdW-DF2 has a window rests on which adsorbates are assumed to crowd each other.", "rev-vdW-DF2": {"°C": [100, 150, 200, 250, 300, 350, 400], "Rh in a cycle": [0.01, 0, 4.9, 4.8, 12, 12, 8.9], "Rh from the precursor alone, with no sink for its carbon": [0.0062, 0, 0.0073, 0.011, 0.0099, 0.02, 0.071], "Rh from the precursor alone, if its residues can form solids, and its carbon graphite, with no barrier": [0.0062, 0.011, 4.7, 12, 86, 660, 3700], "C left in broken ligands by its first dose": [8.6, 8.7, 9.7, 12, 14, 14, 15], "at_175_°C_where_the_cycles_give_no_growth": {"left_on_each_nm2": {"O*": 22, "Rh(CH2CHCH)(CO)2*": 2.5, "CCHC*": 0.34}, "most_limiting_step": "CCHC* → CHC* + C*, in the dose and purge of O2. Its barrier on the bare face is 1.06 eV. Made ten times faster both ways, it raises the growth a few cycles later from 0.00037 to 4.9, the most of 1 tried that pile up no residue. Over the last 20 of 200 more cycles the mean growth is 5 with that haste, and 0.00031 without."}}, "r²SCAN+rVV10": {"°C": [100, 150, 200, 250, 300, 350, 400], "Rh in a cycle": [0, 2.7, 3.9, 4.6, 23, 15, 12], "Rh from the precursor alone, with no sink for its carbon": [0, 0.029, 0.027, 0.015, 0.01, 0.0099, 0.024], "Rh from the precursor alone, if its residues can form solids, and its carbon graphite, with no barrier": [0, 0.029, 0.22, 7.3, 53, 630, 4600], "C left in broken ligands by its first dose": [9.6, 8.5, 9.3, 10, 13, 14, 15], "at_125_°C_where_the_cycles_give_no_growth": {"left_on_each_nm2": {"O*": 22, "CCHC*": 3.2, "Rh(CH2CHCH)(CO)2*": 1.1}, "most_limiting_step": "None was found within a few cycles, but making CCHC* → CHC* + C* ten times faster both ways helps later. Over the last 20 of 200 more cycles the mean growth is 1.5e-05 with that haste, and 2e-07 without. No other step was followed so long."}}, "optB88-vdW": {"outcomes": {"50 to 175 °C": "no growth of Rh, with solid RhO2 favoured", "200 to 275 °C": "self-limited growth, with solid RhO2 favoured", "300 to 325 °C": "self-limited growth", "350 to 650 °C": "unlimited growth, with solid C favoured"}, "°C": [100, 150, 200, 250, 300, 350, 400], "Rh in a cycle": [0, 0, 4.6, 5.0, 12, 17, 34], "Rh from the precursor alone, with no sink for its carbon": [0.005, 0.027, 0.029, 0.038, 0.82, 5.9, 24], "Rh from the precursor alone, if its residues can form solids, and its carbon graphite, with no barrier": [0.005, 0.029, 0.039, 1.6, 22, 95, 550], "where_the_layer_swings_from_cycle_to_cycle_so_that_the_last_ones'_mean_is_given": "200 °C", "C left in broken ligands by its first dose": [5.3, 7.0, 9.3, 12, 13, 14, 14], "at_175_°C_where_the_cycles_give_no_growth": {"left_on_each_nm2": {"O*": 22, "CCHC*": 2.3, "Rh(CH2CHCH)(CO)2*": 1.4}, "most_limiting_step": "The face is still slowly filling with O, of which the doses remove less than they bring."}}, "RPBE": {"outcomes": {"50 to 150 °C": "no growth of Rh, with solid C favoured", "200 to 250 °C": "self-limited growth", "275 to 300 °C": "unlimited growth, with solid C favoured", "325 to 425 °C": "self-limited growth", "450 to 650 °C": "etching"}, "°C": [100, 150, 200, 250, 300, 350, 400], "Rh in a cycle": [0, 0.12, 11, 27, 34, 24, 14], "Rh from the precursor alone, with no sink for its carbon": [0, 0.012, 0.011, 0, 0, 0.019, 0.069], "Rh from the precursor alone, if its residues can form solids, and its carbon graphite, with no barrier": [0, 0.035, 2.3, 35, 290, 2600, 14000], "still_changing_in_the_last_cycle": "50 °C", "earlier_cycles_that_did_grow_where_the_last_doesn't,_if_ten_or_more": {"50 °C": 11, "75 °C": 14, "100 °C": 12, "150 °C": 12}, "C left in broken ligands by its first dose": [3.9, 6.0, 11, 11, 11, 11, 10], "at_150_°C_where_the_cycles_give_no_growth": {"left_on_each_nm2": {"RhO2*": 4.2, "CCHC*": 3.6}, "most_limiting_step": "CCHC* → CHC* + C*, in the dose and purge of O2. Its barrier on the bare face is 1.16 eV. Made ten times faster both ways, it raises the growth a few cycles later from 0.12 to 1.2, the most of 16 tried that pile up no residue. Over the last 20 of 200 more cycles the mean growth is 1.3 with that haste, and 0.12 without."}}, "rev-vdW-DF2, if every adsorbate crowds every other": {"50 to 75 °C": "no growth of Rh, with solid C favoured", "100 to 325 °C": "no growth of Rh, with solid RhO2 favoured", "350 to 650 °C": "unlimited growth, with solid C favoured"}}, "one_simulated_cycle": {"about": "Cycle 3 of rev-vdW-DF2's simulation at 350 °C, on each nm². Only the largest amounts are given.", "doses": [{"dose": "Rh(CH2CHCH2)(CO)2", "gases_given_off_less_taken_up": {"CO(g)": 24, "Rh(CH2CHCH2)(CO)2(g)": -12, "H2O(g)": 7.0, "CH3CHCH2(g)": 5.8, "H2(g)": 3.9, "CO2(g)": 0.92, "C2H2(g)": 0.43}, "left_after_its_purge": {"C2*": 6.4, "C*": 1.7}}, {"dose": "O2", "gases_given_off_less_taken_up": {"O2(g)": -19, "CO2(g)": 14, "CO(g)": 0.86}, "left_after_its_purge": {"O*": 4.7, "RhO2*": 2.5}}]}, "simulated_window_up_to_400_°C": {"rev-vdW-DF2": "275 to 400 °C", "r²SCAN+rVV10": "150 to 400 °C", "optB88-vdW": "300 to 325 °C", "RPBE": "200 to 250 and 325 to 400 °C", "agreement": "All have one, and share 325 °C.", "rev-vdW-DF2, if every adsorbate crowds every other": "none", "what the precursor's own deposition leaves of each window if its carbon can also become graphite with no barrier": {"rev-vdW-DF2": "none", "r²SCAN+rVV10": "150 to 200 °C", "optB88-vdW": "none", "RPBE": "200 °C"}, "caveat": "Within rev-vdW-DF2's window, a long dose of the precursor by itself favours solid C. It might go on decomposing on that solid, which the model can't show, so a real window may end far lower.", "solids_within_a_cycle": "At 350 °C rev-vdW-DF2 favours solid C after Rh(CH2CHCH2)(CO)2, by 1.16 eV an atom; and RhO2 after O2, by 0.39 eV an atom. The model keeps such atoms on top, for another dose to remove, so a real film may be less pure, or that solid.", "self-limited growth, without the window's other conditions": {"rev-vdW-DF2": "200 to 400 °C", "r²SCAN+rVV10": "150 to 400 °C", "optB88-vdW": "200 to 325 °C", "RPBE": "175 to 250 and 325 to 400 °C"}}}